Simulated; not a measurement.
{"formula": "LiCd2MoF8", "space_group": "Cmmm", "property": "effective masses", "method": {"name": "r²SCAN+U without spin–orbit coupling or phonons, as the bare bands' conductivity masses, averaged over each edge's carriers at 300 K", "program": "The DFT code and BoltzTraP2 26.3.1"}, "notes": ["A carrier's mass is the harmonic mean over directions.", "The distance to the next band is the least at one k-point, among the states within 0.1 eV of the edge.", "A density-of-states mass is that of one band with both spins which would hold as many carriers.", "The moments are held in their order, which a real crystal may have lost at 300 K. Another order, even of nearly the same energy, can halve or double a heavy mass.", "Values are capped at 50 mₑ. A heavier mass is only rough, and the interpolation's noise can make it far too light.", "These masses can depend strongly on the U, and with the same U two codes differed by a quarter in one of our tests. Real carriers in such a crystal may hop as small polarons, which are left out.", "The remaining notes are on the crystal's structure and ground state.", "The gap in r²SCAN+U may be too narrow, but a U on Mo or W can also open a gap in a crystal that is really a metal.", "r²SCAN+U can choose the wrong magnetic order, or give one to a crystal that really has none."], "caution": "Some of these results are doubtful; see the notes after them.", "values": {"electron_mass_mₑ": 0.58, "electron_masses_by_direction_mₑ": {"along c": 0.54, "along b": 0.59, "along a": 0.61}, "electron_density_of_states_mass_mₑ": 0.36, "effective_density_of_conduction_states_at_300_K_per_cm3": 5.5e+18, "conduction_bottom_at": "Γ", "distance_to_the_next_conduction_band_of_its_spin_eV": 2.17, "distance_to_the_conduction_bottom_of_the_other_spin_eV": 0.15, "hole_mass_mₑ": 8.8, "hole_masses_by_direction_mₑ": {"along a": 3.4, "along b": 26, "along c": "over 50"}, "hole_density_of_states_mass_mₑ": 8.5, "effective_density_of_valence_states_at_300_K_per_cm3": 6.2e+20, "valence_top_at": "Γ", "distance_to_the_next_valence_band_of_its_spin_eV": 0.07, "distance_to_the_valence_top_of_the_other_spin_eV": 2.31}, "structure": {"cell": {"a": 6.866, "b": 7.056, "c": 6.831}, "sites": [["Li", "2a", 0, 0, 0], ["Cd", "4l", 0, 0.5, 0.2356], ["Mo", "2d", 0, 0, 0.5], ["F", "4g", 0.283, 0, 0], ["F", "4h", 0.3011, 0, 0.5], ["F", "8n", 0, 0.1859, 0.2661]], "relaxed_in": "r²SCAN+U (U = 2.7 eV on Mo)", "starting_structure": "a calculated one from the Alexandria database"}, "ground_state": {"method": "r²SCAN+U", "program": "dft", "energy_above_hull_meV_per_atom": 38, "magnetic_order": "ferromagnetic", "kind_of_order_is_decided_in_this_method": false}, "notes_on_the_results": {"notes": ["Holes, whose edge lies at Γ: 3.41 mₑ along a, 26.4 along b and 91 along c, with a harmonic mean of 8.78. Their density-of-states mass, that of one band with both spins which would hold as many carriers as all their valleys do, is 8.49 mₑ. At the edge's own wavevector, the next band of its spin lies 0.13 eV lower. Among the states within 0.1 eV of the edge, that vertical distance falls to about 0.07 eV. The other spin's edge lies about 2.31 eV lower.", "The remaining notes are on the crystal's structure and ground state.", "The crystal's relaxation began in space group P-1 with 12 atoms in the primitive cell, and ended within 0.03 Å of the higher symmetry of space group Cmmm.", "The magnetic order is undecided, since the lowest states are too close to rank with confidence.", "The gap depends on the order: in r²SCAN+U and on the same k-points, another state, with opposed spins and no net moment, has a gap that is 0.08 eV wider."], "on_the_method": {"known_error": "We have no test on magnets or on bands as narrow as its holes', whose masses depend strongly on the functional and the U, and whose real carriers often hop as small polarons."}}, "run_times": {"this_property": ["r²SCAN+U single point with band energies, 5 runs (12 atoms, 240 k-points, spin-polarised): from 11 s to 41 s (both of those: bands at 320 k-points) on 16 vCPUs, summing to 2.1 min.", "BoltzTraP2, band interpolation and Boltzmann transport (12 atoms, 5 bands, 448 irreducible k-points): 7 s on 4 vCPUs (AMD EPYC).", "Together these used 34 vCPU-minutes."]}}